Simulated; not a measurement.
{"formula": "PuB6", "space_group": "Pm-3m", "property": "relaxed structure and formation energy", "method": {"name": "r²SCAN", "program": "dft", "known_error": "On compounds of Pa to Cm in our tests, with or without rVV10, it missed over 50 measured formation enthalpies by 0.07 to 0.08 eV per atom and 147 volumes by 2.2% on average."}, "notes": ["A learned potential took the relaxation's first steps, and DFT finished it. No distortion of lower symmetry was looked for, except any that an order of spins or orbitals brings, so the crystal may be unstable against one.", "The values with spin–orbit coupling rest on a further run, with no atom moved and the spins started along c. All the others leave it out. With Pa to Cm we haven't tested the coupling's effect on the formation energy, which can differ much between functionals.", "The hull is built from a list of measured and predicted phases of these elements, in the same method. Most of those were relaxed by a learned potential and then loosely by DFT, which in a few left the potential's cell as it was.", "In our tests the cohesive energies of Th to Cm missed by up to 1 eV per atom.", "The density takes Pu's mass number as 244.", "The states at the Fermi level are averaged over about 0.1 eV.", "Our list of phases has no other structure of this formula, so none was compared.", "A partly filled 5f shell has several states in r²SCAN, and a calculation can end in one that is up to 0.1 eV per atom above the lowest, with another gap and another ranking of the magnetic orders. In our tests, r²SCAN's volumes for metals with moments on plutonium ran from 6% too small to 10% too large.", "The moments on plutonium are the spins alone, without the orbital moment, which opposes the spin and is usually as large or larger. The real moments on plutonium, and their order, may be quite different, and in many such metals they vanish. With five 5f electrons plutonium's real moment is about 1 μB at most, and with six it is zero, so a larger spin here doesn't mean a larger real moment.", "Plutonium has no stable isotope, so this crystal is radioactive.", "DFT can miss strong correlation in the 5f bands of plutonium, so the real states at the Fermi level may be quite different.", "r²SCAN can give a metal moments that are too large, or that the real one lacks, and can choose the wrong order."], "values": {"formation_energy_eV_per_atom": -0.509, "energy_above_hull_meV_per_atom": 0, "cohesive_energy_eV_per_atom": 6.28, "band_gap_eV": 0.0, "states_at_fermi_level_per_eV_per_atom": 0.36, "unenhanced_sommerfeld_coefficient_mJ_per_K2_per_mol_of_atoms": 0.84, "density_g_per_cm3": 7.37, "volume_Å3_per_atom": 9.94, "magnetic_order": "antiferromagnetic", "kind_of_order_is_decided_in_this_method": true, "net_moment_μB_per_formula_unit": 0.0, "formation_energy_with_spin_orbit_eV_per_atom": -0.484, "band_gap_with_spin_orbit_eV": 0.0, "states_at_fermi_level_with_spin_orbit_per_eV_per_atom": 0.21, "dimensions_of_bonding": 3, "is_polar": false, "nearest_neighbours_Å": {"B–B": 1.64, "Pu–B": 3.02}, "neighbours": {"Pu": "24 B at 3.02 Å", "B": "5 B (1 at 1.64 and 4 at 1.75 Å) and 4 Pu at 3.02 Å"}, "lowest_mixture_of_other_formulas": [{"formula": "PuB4", "space_group": "P4/mbm", "share_of_atoms": 0.536, "formation_energy_eV_per_atom": -0.605, "structure_is_from": "the Materials Project"}, {"formula": "PuB12", "space_group": "Fm-3m", "share_of_atoms": 0.464, "formation_energy_eV_per_atom": -0.275, "structure_is_from": "the Materials Project"}], "energy_above_that_mixture_meV_per_atom": -57}, "measured": ["Measured at an unlisted temperature: a = 4.140 Å (McDonald and Stuart, Acta Crystallographica, 1960; COD 2310112). The relaxed volume is 1.9% smaller. In the measured cell, the relaxed fractional coordinates put every atom within 0.04 Å of its measured place.", "Measured: density 7.31 g/cm³ (X-ray).", "Measured: density 7.25 g/cm³ (approximate).", "Measured: volume 10.14 Å³/atom (diffraction)."], "structure": {"cell": {"a": 4.113}, "sites": [["Pu", "1a", 0, 0, 0], ["B", "6f", 0.1993, 0.5, 0.5]], "relaxed_in": "r²SCAN", "before_relaxation": {"source": "a measured one from the Crystallography Open Database", "space_group": "Pm-3m", "cell": {"a": 4.14}, "sites": [["Pu", "1a", 0, 0, 0], ["B", "6f", 0.207, 0.5, 0.5]]}}, "notes_on_the_results": {"notes": ["The formation energy is relative to distorted δ-Pu (not its usual form, antiferromagnetic in r²SCAN, unlike the real metal) and α-rhombohedral B.", "The relaxed crystal is itself among the listed phases, one from the Materials Project, and the Materials Project or the COD lists a sample in its space group."]}, "run_times": {"relaxation_and_ground_state": ["r²SCAN single point, 8 runs (spin-polarised): from 5 s (7 atoms, 128 k-points) to 39 s (14 atoms, 216 k-points, light settings) on 4 vCPUs, summing to 2.2 min.", "r²SCAN single point (14 atoms, 648 k-points, spin-polarised): 9 s on 16 vCPUs (AMD EPYC).", "r²SCAN relaxation (7 atoms, 9×9×9 k-mesh, spin-polarised, 5 steps): 27 s on 4 vCPUs (AMD EPYC).", "r²SCAN relaxation (14 atoms, 294 k-points, spin-polarised, 4 steps): 17 s on 16 vCPUs (AMD EPYC).", "r²SCAN single point with band energies (14 atoms, 648 k-points, bands at 160 k-points, spin-polarised): 15 s on 16 vCPUs (AMD EPYC).", "r²SCAN single point with density of states (14 atoms, 128 k-points, 1,024-point k-mesh for the density of states, spin-polarised): 7 s on 16 vCPUs (AMD EPYC).", "r²SCAN+SOC single point with density of states (14 atoms, 128 k-points, 1,024-point k-mesh for the density of states): 66 s on 16 vCPUs (AMD EPYC).", "Together these used 41 vCPU-minutes."]}}